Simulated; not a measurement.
{"formula": "RbCuZnF6", "space_group": "Imma", "property": "effective masses", "method": {"name": "r²SCAN without spin–orbit coupling or phonons, as the bare bands' conductivity masses, averaged over each edge's carriers at 300 K", "program": "The DFT code and BoltzTraP2 26.3.1"}, "notes": ["A carrier's mass is the harmonic mean over directions.", "The distance to the next band is the least at one k-point, among the states within 0.1 eV of the edge.", "The moments are held in their order, which a real crystal may have lost at 300 K. Another order, even of nearly the same energy, can halve or double a heavy mass.", "The remaining notes are on the crystal's structure and ground state.", "r²SCAN can choose the wrong magnetic order, or give one to a crystal that really has none."], "caution": "Some of these results are doubtful; see the notes after them.", "structure": {"cell": {"a": 7.146, "b": 7.204, "c": 10.218}, "sites": [["Rb", "4e", 0, 0.25, 0.6194], ["Cu", "4a", 0, 0, 0], ["Zn", "4c", 0.25, 0.25, 0.25], ["F", "4e", 0, 0.25, 0.3299], ["F", "4e", 0, 0.25, 0.9443], ["F", "16j", 0.1891, 0.0414, 0.1242]], "relaxed_in": "r²SCAN", "starting_structure": "a calculated one from the Alexandria database"}, "values": {"electron_mass_mₑ": 3.5, "electron_masses_by_direction_mₑ": {"along b": 1.8, "along c": 6.0, "along a": 7.8}, "electron_density_of_states_mass_mₑ": 3.5, "effective_density_of_conduction_states_at_300_K_per_cm3": 1.6e+20, "distance_to_the_next_conduction_band_of_its_spin_eV": 0.0, "hole_mass_mₑ": 2.3, "hole_masses_by_direction_mₑ": {"along a": 1.1, "along c": 3.9, "along b": 7.8}, "hole_density_of_states_mass_mₑ": 2.8, "effective_density_of_valence_states_at_300_K_per_cm3": 1.2e+20, "distance_to_the_next_valence_band_of_its_spin_eV": 0.0}, "ground_state": {"method": "r²SCAN", "program": "dft", "energy_above_hull_meV_per_atom": 0, "magnetic_order": "antiferromagnetic"}, "notes_on_the_results": {"notes": ["The gap of these bands, 0.85 eV, is well under HSE06's, 2.63, but HSE06 can overstate the gaps of such compounds, so either may be the nearer.", "The magnetic cell is twice as large as the crystal's primitive cell. That folds the bands, so the next band can be the same one, brought from another wavevector.", "The remaining notes are on the crystal's structure and ground state.", "Without a U, the gap in r²SCAN of a compound with moments on an open d shell can be several times too narrow."], "on_the_method": {"known_error": "We have no test on magnets or on bands as narrow as its electrons', whose masses depend strongly on the functional, and whose real carriers often hop as small polarons."}}, "run_times": {"this_property": ["r²SCAN single point with band energies, 8 runs (36 atoms, 90 k-points, spin-polarised): from 45 s (bands at 26 k-points) to 3.4 min (bands at 160 k-points) on 16 vCPUs (Intel Xeon), summing to 18 min.", "BoltzTraP2, band interpolation and Boltzmann transport (36 atoms, 14 bands, 400 irreducible k-points): 10 s on 4 vCPUs (AMD EPYC).", "Together these used 4.7 vCPU-hours."]}}